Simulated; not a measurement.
{"formula": "LiCuO", "space_group": "I4/mmm", "property": "point defect", "of": {"defect": "Cu vacancy"}, "method": {"name": "HSE06 supercell at one k-point, with the atoms held where r²SCAN left them after a search in PBEsol, and corrected for its size", "program": "VASP 6.6.1, with our DFT code for the band gap and the permittivities, and pydefect 0.10.1 for the correction", "known_error": "This sort of defect wasn't checked systematically, but donors' levels deeper than 0.1 eV were 0.3 eV from measured ones on average, and anion vacancies' 0.5 eV; it binds localised holes less deeply than our study in r²SCAN, by up to 2 eV in the widest gaps."}, "notes": ["Charges from +1 to −1 were calculated, in a supercell of 96 atoms whose images lie 11.4 Å apart. There, at one mean-value k-point, away from Γ, VASP relaxed eight defect structures with PBEsol, and then, with r²SCAN, the best at each charge that the defect held. A relaxation stops, often at its first step in the second functional, once it is predicted to gain under 4 meV more in the first or 8 meV in the second, and that gain is counted. One that runs out of steps may have up to 50 meV left. The size correction (after Kumagai and Oba) uses a static permittivity of 6.4 to 8.6 by axis.", "The remaining notes are on the crystal's structure and ground state.", "r²SCAN puts Cu's and Ag's filled d levels too high, so such a compound's gap is typically 0.8 to 1.5 eV too narrow, and can close."], "caution": "Some of these results are doubtful; see the notes after them.", "values": {"host_band_gap_eV": 2.29, "stable_charges": [0, -1], "further_charges_may_be_stable": true, "transition_levels": [{"charges": "0/-1", "above_valence_band_eV": null, "below_conduction_band_eV": null}]}, "structure": {"cell": {"a": 8.394, "c": 3.824}, "sites": [["Li", "8i", 0.3518, 0, 0], ["Cu", "8h", 0.3412, 0.3412, 0], ["O", "8j", 0.1904, 0.5, 0]], "relaxed_in": "r²SCAN", "starting_structure": "a measured one from the Crystallography Open Database"}, "ground_state": {"method": "r²SCAN", "program": "our DFT code", "energy_above_hull_meV_per_atom": 0, "magnetic_order": "none"}, "notes_on_the_results": {"notes": ["VASP then ran HSE06 on two of the defect's structures and on the perfect cell, with the atoms held. Those are the states that were stable in r²SCAN or might become so, and the hybrid hasn't tested any other charge. The valence-band top is the perfect cell's highest level, moved by r²SCAN's step from its k-point to the true top, and the gap of 2.3 eV is HSE06's by our DFT code.", "As the Fermi level rises through the gap, the defect's charge goes from 0 to −1. (0/−1) isn't settled: at a charge of 0, the study in r²SCAN, with self-interaction taken out, traps its hole, and the hybrid binds it less than that study does, and by under 0.6 eV if at all, on a structure from that study. It isn't known whether the defect can turn positive.", "Counting from the valence-band top, the study from r²SCAN's energies, in the same gap, has (0/−1) at 0.37 eV. That study's energy at a charge of 0 isn't plain r²SCAN's, whose self-interaction tends to spread a carrier. The trapped hole's energy is taken from its orbital, as calculated in the same structure without that carrier.", "At a charge of −1, its 2 nearest O (at first 1.84 Å away) move about 0.1 Å outwards.", "With self-interaction taken out, the study in r²SCAN traps a hole 0.37 eV from the valence-band top, at a charge of 0. Methods can differ by half an eV or more on such a carrier, even on one structure.", "These further numbers aren't settled. A state at a charge of 0 isn't counted, since a carrier is bound less than in r²SCAN with its self-interaction taken out. If it is counted, then by HSE06's own states, at 0 and −1, (0/−1) lies 0.11 eV above the valence-band top.", "No starting structure put a second hole into the first one's distortion, so a state with two may lie lower than any here, which would deepen its level or add one."]}, "run_times": {"this_property": ["Our DFT code, r²SCAN single point (12 atoms, 81 k-points): 9 s on 4 vCPUs (AMD EPYC).", "Our DFT code, HSE06 single point with band energies (12 atoms, 192 k-points, bands at 2 k-points): 51 s on 16 vCPUs (AMD EPYC).", "Our DFT code, r²SCAN single point with band energies (12 atoms, 192 k-points, bands at 4 k-points): 8 s on 4 vCPUs (AMD EPYC).", "Our DFT code, r²SCAN DFPT Γ-point phonons, permittivity and Born charges with their ground state (12 atoms, 160 k-points, further k-points of its own for the field's response): 24 s on 16 vCPUs (AMD EPYC).", "pydefect, finite-size charge corrections, 11 runs: 2 to 3 s each on 4 vCPUs, summing to 24 s.", "Its runs, timed or not, include those on the perfect crystal, and the semilocal search for the defect's structures."]}}